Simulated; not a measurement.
{"guest": "S", "face": "Pd(100)", "about": "S in place of Pd, from the face inwards. That bears on whether it gathers at the face of a growing film of Pd, or is buried in it.", "method": "Plane-wave PAW DFT in VASP 6.6.1, with its usual datasets at 450 eV. rev-vdW-DF2 made the structures, from the proposals of the learned potential PET-MAD. RPBE, BEEF-vdW and r²SCAN+rVV10 are single points on those, with all lengths scaled to each one's own lattice. The face is an ideal one, in a small cell with no other defect, and energies are electronic unless they say otherwise. The slab is Pd48, 9.7 Å thick with its lowest 16 atoms held, in a cell of 0.61 nm² by 23.3 Å. Its k-mesh is 3×3 for structures and 5×5 for energies, which are extrapolated from a Gaussian smearing of 0.2 eV, and have a dipole correction. The slab's runs have no spin, and each state was tested for a magnet from one start in rev-vdW-DF2. Against rev-vdW-DF2's, lengths are +1.8% in RPBE, +1.8% in BEEF-vdW, -0.3% in r²SCAN+rVV10. The guest is counted from H2S less H2, in the gas, and the atom that it replaces from solid Pd.", "search": "One Pd atom was replaced in each of 3 of its planes. At each site, PET-MAD relaxed 32 starts up to 1.5 Å off the site, and DFT the lowest one or two that stayed within 2.4 Å of it and left the other atoms on theirs. Any structure in which whole planes of the film had slid was set aside, even if lower, since these values are for the unfaulted film. The guest may be lower between the atoms, on top of the face, or where a neighbour has filled the site, none of which is sought here, and nor is any barrier.", "known_errors": ["Our check against measurements, mostly quoted ones, had only lone atoms in pure metals, with no halogen and only two on a lattice site. It added the interstitials' zero-point energies. For the deepest H's energy against the enthalpy of solution in the bulk, in 14 cases (H), rev-vdW-DF2 was off by a mean 0.11 eV (24% of their mean size), and by 21% in the changes between them, which met our mark. The first figure is 42% in RPBE, 52% in BEEF-vdW and 23% in r²SCAN+rVV10. For the face's state against the deepest, beside the enthalpy of segregation, in 15 cases (C, S, Si and H), rev-vdW-DF2 was off by a mean 0.29 eV (23% of their mean size), and by 56% in the changes between them, which missed our mark. The first figure is 25% in RPBE, 25% in BEEF-vdW and 30% in r²SCAN+rVV10. Those on a lattice site were off by 0.70 eV (50%) and 0.75 eV (79%), against measurements that we had marked beforehand as weak.", "In random samples, the differences between a case's states and tops moved by a mean 0.01 eV (1% of their mean size) and at most 0.10 eV, in 174 cases, with two more k-points each way in rev-vdW-DF2. Lone atoms' formation energies then moved by a mean 0.01 eV (1% of their mean size) and at most 0.14 eV, in 171 cases. The Bader charges' grid wasn't tested.", "Our DFT code, a second code with its own datasets, differed on the energies between states and tops by a mean 0.02 eV (1% of their mean size) and at most 0.14 eV, in 122 cases, and in r²SCAN+rVV10 by a mean 0.02 eV (1% of their mean size) and at most 0.15 eV, in 122 cases. It didn't repeat the formation energies.", "On lattice sites, a larger slab moved those differences in rev-vdW-DF2 by a mean 0.11 eV (13% of their mean size) and at most 0.53 eV, in 18 cases, and the formation energies by a mean 0.09 eV (5% of their mean size) and at most 0.59 eV, in 20 cases.", "Between the atoms, a larger slab moved those differences in rev-vdW-DF2 by a mean 0.08 eV (4% of their mean size) and at most 0.37 eV, in 9 cases, and the formation energies by a mean 0.05 eV (4% of their mean size) and at most 0.20 eV, in 9 cases.", "With three times the starts, on the same potential, 1 of 119 states and 1 of 15 tops were new or over 0.05 eV lower."], "sites": [{"site_under_the_outermost_atoms_Å": 0.0, "the_guest_lies": "beside or over the vacancy, rather than in it", "formation_energy_eV": {"rev-vdW-DF2": -1.51, "RPBE": -1.04, "BEEF-vdW": -1.18, "r²SCAN+rVV10": -1.58, "range": "0.54 eV, 41% of their mean size", "signs": "agree"}, "energy_over_that_at_3.9_Å_eV": {"rev-vdW-DF2": -1.41, "RPBE": -1.48, "BEEF-vdW": -1.27, "r²SCAN+rVV10": -1.55, "range": "0.28 eV, 20% of their mean size", "signs": "agree"}, "in_rev-vdW-DF2": {"move_off_the_site_Å": 1.92, "height_over_the_clean_face's_outermost_atoms_Å": 0.6, "nearest_neighbours_Å": {"Pd": [2.24, 2.24, 2.26, 2.38]}, "bader_charge_e": -0.15, "largest_move_of_a_film_atom_Å": 0.23, "it_and_its_neighbours_Å": "S 0.00 0.00 0.60; Pd -0.14 2.17 0.08; Pd -0.14 -2.17 0.08; Pd -2.20 0.00 0.07; Pd -0.06 0.00 -1.78"}}, {"site_under_the_outermost_atoms_Å": 1.9, "the_guest_lies": "beside or over the vacancy, rather than in it", "formation_energy_eV": {"rev-vdW-DF2": -0.51, "RPBE": -0.06, "BEEF-vdW": -0.27, "r²SCAN+rVV10": -0.55, "range": "0.49 eV, 141% of their mean size", "signs": "agree"}, "energy_over_that_at_3.9_Å_eV": {"rev-vdW-DF2": -0.4, "RPBE": -0.51, "BEEF-vdW": -0.36, "r²SCAN+rVV10": -0.51, "range": "0.15 eV, 34% of their mean size", "signs": "agree"}, "in_rev-vdW-DF2": {"move_off_the_site_Å": 1.17, "height_over_the_clean_face's_outermost_atoms_Å": -0.76, "nearest_neighbours_Å": {"Pd": [2.26, 2.26, 2.26, 2.26]}, "bader_charge_e": -0.1, "largest_move_of_a_film_atom_Å": 0.17, "it_and_its_neighbours_Å": "S 0.00 0.00 -0.76; Pd 0.00 2.09 0.09; Pd 2.09 -0.01 0.08; Pd -2.09 -0.01 0.08; Pd 0.00 -2.10 0.07"}}, {"site_under_the_outermost_atoms_Å": 3.9, "the_guest_lies": "in the site", "formation_energy_eV": {"rev-vdW-DF2": -0.1, "RPBE": 0.44, "BEEF-vdW": 0.09, "r²SCAN+rVV10": -0.03, "range": "0.54 eV, 327% of their mean size", "signs": "differ"}, "in_rev-vdW-DF2": {"move_off_the_site_Å": 0.67, "height_over_the_clean_face's_outermost_atoms_Å": -3.22, "nearest_neighbours_Å": {"Pd": [2.37, 2.37, 2.38, 2.38, 2.8, 2.81, 2.81, 2.82]}, "bader_charge_e": -0.13, "largest_move_of_a_film_atom_Å": 0.09, "it_and_its_neighbours_Å": "S 0.00 0.00 -3.22; Pd 1.96 -0.01 -1.88; Pd -0.01 1.96 -1.88; Pd -0.01 -1.97 -1.88; Pd -1.97 -0.01 -1.88; Pd 1.92 1.92 -3.90; Pd 1.92 -1.94 -3.90; Pd -1.94 1.92 -3.90; Pd -1.94 -1.94 -3.90"}}], "run_times": ["rev-vdW-DF2 single points on a crystal at several volumes in VASP (1 atoms): 374 s on 16 vCPUs (AMD EPYC).", "RPBE single points on a crystal at several volumes in VASP (1 atoms): 25 s on 16 vCPUs (AMD EPYC).", "BEEF-vdW single points on a crystal at several volumes in VASP (1 atoms): 225 s on 16 vCPUs (Intel Xeon).", "r²SCAN+rVV10 single points on a crystal at several volumes in VASP (1 atoms): 84 s on 16 vCPUs (AMD EPYC).", "a search with the learned potential PET-MAD, 4 runs (48 atoms): 53 to 116 s each on 16 vCPUs (AMD EPYC).", "rev-vdW-DF2 relaxation of a slab in VASP, with the learned potential PET-MAD choosing the steps, 7 runs (48 atoms): 332 to 732 s each on 16 vCPUs (AMD EPYC, Intel Xeon).", "rev-vdW-DF2 single point on a slab in VASP, with Bader's charges by critic2, 4 runs (48 atoms): 614 to 880 s each on 16 vCPUs (AMD EPYC).", "RPBE, BEEF-vdW and r²SCAN+rVV10 single points on a slab in VASP, 4 runs (48 atoms): 2,596 to 3,546 s each on 16 vCPUs (AMD EPYC).", "rev-vdW-DF2 test for spin in VASP, 4 runs (48 atoms): 1,107 to 1,478 s each on 16 vCPUs (AMD EPYC).", "rev-vdW-DF2 relaxation of a molecule, and its single points in four functionals, in VASP, 2 runs (2 to 3 atoms): 132 to 206 s each on 16 vCPUs (AMD EPYC)."]}